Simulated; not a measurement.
{"film": "amorphous In–Ga–Zn oxide (In:Ga:Zn = 4:2:3)", "defect": "an oxygen vacancy", "series": "Oxygen vacancies in amorphous In–Ga–Zn oxide (In:Ga:Zn = 4:2:3), from site to site", "method": "Plane-wave PAW DFT in our DFT code, at the one k-point (¼, ¼, ¼) and at the film's own fixed lattice. r²SCAN found the structures, with the middle of a smooth cutoff at 330 eV in the searches and then at 540 eV. HSE06, DD-PBE0 and HISS are single points at those structures, at 510 eV. DD-PBE0 has 1/ε∞ = 0.267 of exact exchange, by the film's calculated ε∞, and HISS is a double range-separated hybrid. An even number of electrons was relaxed without spin, and then tested for a lower magnetic state in r²SCAN, but in the hybrids only at saddles with a narrow gap. \"HSE06, relaxed\" is no single point, but has each structure converged again in HSE06. At each charge DFT relaxed starting structures about the site, and for a full shell that stayed there a learned potential proposed more. The lowest form at the site was taken, which needn't be the lowest in the cell. Where hops were searched, it then settled, step by step, into any lower minimum that it reaches with its electrons kept, either over less than 0.2 eV or, if that minimum is no hop away, by a way no higher than its lowest hop. Values are for the settled form unless they say otherwise. A vacancy lies at that O site of the perfect film which is left over when all O are matched to those by the least movement, so it can move while trapped electrons stay on some of the same metals. An ionised one often settles at another site, and its main level then includes that move. Annealing, which wasn't done, would let an ionised one find lower sites and the glass close up further about it, and so raise its levels. A formation energy has the Fermi level at the conduction edge, counts O from ½O₂ and H from ½H₂ at rest, and has Kumagai and Oba's correction for a charge's images. A level (q/q′) is the Fermi level at which those charges tie. Levels are counted from the same method's conduction edge in the perfect cell, with its atoms at rest, so a negative one is in the gap and a positive one in the band. That edge is at Γ, from a 2×2×2 mesh. Electrons that spread over more than a quarter of the atoms are the band's, and give no value. Atoms' shares and charges, lengths and harmonic wavenumbers are r²SCAN's. A free energy adds the ideal gas and three modes for each atom that comes or goes, and no other change in the film's vibrations or edges. To see whether the glass itself had relaxed, each full shell's form was undone, with any missing O put back in the best of up to 25 holes. A form one hop away wasn't, and may include such a gain. It's the end of one of the lowest few hops, and others may end lower. In, Ga and Zn count as bonded to O within 2.65, 2.35 and 2.5 Å, and to H within 2.45, 2.2 and 2.25. A bond to O is broken or made if it passes that by 0.15 Å on both sides. Coordinates are in Å from the O, the vacant site, the H or the middle of two H.", "film's_making": "The film is modelled by 6 cubic, periodic and stoichiometric cells of 168 atoms, with no surface and no hydrogen of their own. A learned potential cooled each from a melt, at 10 K/ps from 1,900 to 700 K, at no pressure. 2 more of this film's cells were dropped for beginning to crystallise. r²SCAN relaxed the cells to zero pressure, though a cube keeps a shear stress of about 1 GPa, and aged them: it put a vacancy (neutral, and +2) or a proton at each O, or a hydride beside each metal atom, relaxed, undid that and relaxed again, and kept any form that was over 0.04 eV lower with no O–O or metal–metal bond. A wider search can still find lower ones. A sputtered or ALD film isn't made so, and its structure may differ.", "known_errors": "At 34 sites r²SCAN's search was repeated with twice the effort and another seed. Of their 60 forms, 49 kept their energy within 0.05 eV. Seven came out lower, by up to 0.4 eV (about 30% of r²SCAN's gap), and four higher, by up to 0.75. Forms in five compositions were relaxed again in cells eight times as large, in r²SCAN at the lower cutoff and with no new search. Some bare vacancies then gave their electrons to the band, and fell by 0.4 to 1.5 eV (30% of r²SCAN's gap or more), so the small cell can hold forms that a film wouldn't. They were all three neutral ones whose filled level lay within 0.3 eV of the conduction edge, three of 13 from there to 0.7, and seven of nine at +1 within 0.6, but none of 13 deeper forms. With electrons kept at the defect, 39 levels moved by 0.05 eV (root mean square; 4% of that gap), and 81 formation energies by 0.06, but 20 others, in which more than five atoms move over 0.5 Å, by 0.18 (15%). At the same structures, 16 r²SCAN levels differed in VASP by 0.04 eV, and 40 formation energies by 0.07 (root mean squares; 3 and 5% of the gap). From each method's conduction edge, 29 levels lay on average 0.57 eV higher in r²SCAN than in the RPA with G₀W₀'s edge, and 0.40 higher in HSE06 (19 and 14% of G₀W₀'s gap). DD-PBE0's and HISS's differed from the RPA's by 2 and 5% of it (root mean squares), though their gaps are 17% wider. Where the ionised vacancy barely stays at its site, how far it settles depends on the search. ", "lab_check": "We found no measured thermodynamic level or formation energy of this defect in an amorphous film, so those and their trends with composition are unchecked. In crystalline ZnO, each method makes the vacancy deep, with no stable +1 charge, as is observed. Its filled level's depth there was 32% (1.0 eV) less than its absorption peak's energy in HSE06, which misses our bar of 0.8 eV, and 9 to 11% less in DD-PBE0 and HISS. With no bar set, 53 neutral vacancies' filled levels in amorphous InGaZnO₄ were compared with the mean optical depths of states in two sorts of transistor, which were put down to vacancies only by comparison with DFT. On average HSE06's were 17 and 31% too shallow, DD-PBE0's 36 and 13% too deep, and HISS's within 15%. HSE06's gap of amorphous InGaZnO₄ is 21% under measured ones, and DD-PBE0's and HISS's are 8 to 9% over.", "cell": {"atoms": "In32 Ga16 Zn24 O96", "side_Å": 13.0, "film's_density_g/cm³": 6.04}, "site": "cell 3, site 147 (InGaZn), an O that was chosen at random, apart from its cell's others", "that_O_in_the_perfect_film": {"its_metals_(and_how_many_O_each_has)": "Ga at 1.83 Å (4 O), Zn at 1.97 Å (4 O), In at 2.18 Å (5 O)", "Bader_charge_e": -1.31, "electron's_potential_energy_over_the_mean_at_O_eV": -0.06, "atoms_within_3.5_Å_xyz": "O 0.00 0.00 0.00; Ga -1.45 -1.08 -0.27; Zn -0.62 1.66 0.86; In 1.83 -0.06 -1.18; O 2.48 0.97 0.58; In 1.48 -0.01 2.39; O -2.81 -0.44 0.77; O -2.11 -0.67 -1.98; O -0.08 1.30 2.70; Zn -1.08 0.84 -2.72; O 0.86 0.51 -2.98; O -1.15 -2.86 -0.61; O 0.33 3.23 0.34; O 2.16 -2.12 -1.23"}, "cell's_gap_eV": {"r²SCAN": 1.14, "HSE06": 2.24, "DD-PBE0": 3.1, "HISS": 3.12, "HSE06, relaxed": 2.34}, "calculated_static_permittivity_in_the_correction": 13.1, "charges": [{"charge": "+2", "starting_structures": "26, of which 4 went to another place or bonding", "film's_change": {"furthest_move": "O by 1.31 Å", "move_over_0.5_Å": "3 O and 1 Ga", "bonds_broken": "2 In–O and 1 Zn–O", "bonds_made": "1 Ga–O and 2 Zn–O"}, "atoms_within_3.5_Å_xyz": "O -1.87 0.13 0.77; Zn -0.76 1.72 0.92; Ga -1.94 -1.44 -0.11; In 2.09 -0.05 -1.34; O 2.33 0.85 0.52; In 1.53 -0.01 2.54; Zn -1.15 0.72 -2.65; O -2.20 -0.77 -1.88; O 0.02 1.39 2.68; O 0.29 3.06 0.17; O 0.83 0.49 -2.93; O -0.96 -2.91 -0.71; O 2.16 -2.10 -1.25", "formation_energy_eV": {"r²SCAN": 3.66, "HSE06": 3.9, "DD-PBE0": 4.67, "HISS": 5.01, "HSE06, relaxed": 3.95}, "of_which_the_images'_correction_in_r²SCAN_eV": 0.35, "a_lower_form_one_hop_away": {"hop": "the vacancy moves", "barrier_in_r²SCAN_eV": 0.28, "formation_energy_eV": {"r²SCAN": 1.78, "HSE06": 1.99, "DD-PBE0": 2.76, "HISS": 3.08, "HSE06, relaxed": 2.05}}}, {"charge": "+1", "starting_structures": "5, of which 2 gave electrons to the conduction band", "trapped_electrons": {"of_the_highest_filled_level": "Ga with 3 O has 31% (and gains 0.52 e), In with 4 O has 7% (and gains 0.14 e)", "closest_of_those_metals": "Ga–In at 3.59 Å, against 3.56 in the perfect film"}, "film's_change": {"furthest_move": "O by 0.53 Å", "move_over_0.5_Å": "1 O"}, "trapped_electrons'_Kohn–Sham_level_eV": {"r²SCAN": -0.56, "HSE06": -1.08, "DD-PBE0": -1.86, "HISS": -1.62, "HSE06, relaxed": -1.15}, "formation_energy_eV": {"r²SCAN": 4.28, "HSE06": 4.38, "DD-PBE0": 4.79, "HISS": 5.13, "HSE06, relaxed": 4.4}, "of_which_the_images'_correction_in_r²SCAN_eV": 0.12}, {"charge": "0", "starting_structures": "38, of which 9 gave electrons to the conduction band", "trapped_electrons": {"of_the_highest_filled_level": "Ga with 3 O has 21% (and gains 0.78 e), Zn with 3 O has 15% (and gains 0.38 e)", "closest_of_those_metals": "Ga–Zn at 2.53 Å, against 3.07 in the perfect film"}, "film's_change": {"furthest_move": "O by 0.39 Å"}, "atoms_within_3.5_Å_xyz": "Ga -1.36 -0.84 -0.22; Zn -0.61 1.36 0.78; In 1.94 -0.05 -1.27; O 2.38 0.87 0.56; O -2.02 -0.61 -2.00; O -0.05 1.23 2.64; In 1.56 -0.04 2.53; O -1.17 -2.72 -0.53; O 0.26 3.00 0.29; Zn -1.10 0.92 -2.77; O 0.86 0.55 -2.96; O -3.08 -0.53 0.51; O 2.14 -2.11 -1.21", "trapped_electrons'_Kohn–Sham_level_eV": {"r²SCAN": -0.7, "HSE06": -1.33, "DD-PBE0": -2.12, "HISS": -1.89, "HSE06, relaxed": -1.31}, "formation_energy_eV": {"r²SCAN": 3.95, "HSE06": 3.82, "DD-PBE0": 3.87, "HISS": 4.3, "HSE06, relaxed": 3.81}, "a_lower_form_one_hop_away": {"hop": "the vacancy moves", "barrier_in_r²SCAN_eV": 1.74, "formation_energy_eV": {"r²SCAN": 3.17, "HSE06": 3.02, "DD-PBE0": 3.06, "HISS": 3.47, "HSE06, relaxed": 3.02}}}], "level_(+2/0)_from_the_conduction_edge_eV": {"r²SCAN": 0.14, "HSE06": -0.04, "DD-PBE0": -0.4, "HISS": -0.36, "HSE06, relaxed": -0.07}, "that_level_with_the_lower_forms_one_hop_away_eV": {"r²SCAN": 0.69, "HSE06": 0.51, "DD-PBE0": 0.15, "HISS": 0.2, "HSE06, relaxed": 0.49}, "stable_charge_at_the_conduction_edge,_before_any_hop": {"r²SCAN": "+2", "HSE06": "0", "DD-PBE0": "0", "HISS": "0", "HSE06, relaxed": "0"}, "those_methods_agree_on_it": false, "levels_with_every_charge_at_the_chosen_site_eV": {"(+2/+1)": {"r²SCAN": 0.62, "HSE06": 0.48, "DD-PBE0": 0.12, "HISS": 0.12, "HSE06, relaxed": 0.45}, "(+1/0)": {"r²SCAN": -0.34, "HSE06": -0.56, "DD-PBE0": -0.92, "HISS": -0.83, "HSE06, relaxed": -0.59}}, "correlation_energy_U_there,_the_second_electron's_level_less_the_first's_eV": {"r²SCAN": -0.96, "HSE06": -1.04, "DD-PBE0": -1.04, "HISS": -0.95, "HSE06, relaxed": -1.04}, "notes": ["At charge +1, in r²SCAN, the highest filled level lies over the conduction edge or within 0.6 eV of it, so in a larger cell the band may take its electrons.", "In HSE06, DD-PBE0, HISS and relaxed HSE06, the other charge is the stable one after that hop."], "note_on_the_runs": "A run of rough relaxations has up to four, with the time of all and the steps of the longest.", "run_times": ["rough r²SCAN relaxations of a search, in our DFT code, 29 runs (167 to 168 atoms): 57 to 689 s each on 8 vCPUs (AMD EPYC).", "relaxations with a learned potential, and not DFT, 2 runs (167 atoms): 5 to 6 s each on one shared H100.", "r²SCAN relaxation and single point, in our DFT code, 4 runs (167 to 168 atoms): 166 to 491 s each on 8 vCPUs (AMD EPYC).", "single points in HSE06, DD-PBE0, HISS, with the search for lower states, in our DFT code, 4 runs (167 to 168 atoms): 39 to 173 s each on one H200.", "HSE06 relaxation and single point, in our DFT code, 4 runs (167 to 168 atoms): 20 to 54 s each on one H200.", "rough r²SCAN relaxations of a search, in our DFT code, 2 runs (167 atoms): 175 to 280 s each on 4 vCPUs (AMD EPYC).", "the molecule O₂ in each method, in our DFT code (2 atoms): 291 s on 8 vCPUs (AMD EPYC).", "r²SCAN force constants by finite differences, in our DFT code (168 atoms): 241 s on 8 vCPUs (AMD EPYC).", "single points in r²SCAN, HSE06, DD-PBE0, HISS, with the search for lower states, in our DFT code (168 atoms): 120 s on one H200.", "single points in HSE06, with the search for lower states, in our DFT code (168 atoms): 36 s on one H200."]}